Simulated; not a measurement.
{"defect": "a dangling bond on N, backed by three Ga", "passivant": "H", "place": "1.1 Å into the GaN from interface 2, the N face, (000-1), of GaN under SiO₂", "stack": "SiO₂ on the polar faces of GaN", "series": ["one dangling bond's passivants (at H173, a dangling bond on N, backed by three Ga) in a stack of SiO₂ on the polar faces of GaN, by the passivant", "H on the dangling bonds in a stack of SiO₂ on the polar faces of GaN"], "model": "The clean cell has 266 atoms and is 11.5 × 11.5 Å in the plane. It repeats 12 Å of GaN and 13 Å of amorphous SiO₂, with no vacuum. In the plane the GaN has r²SCAN's lattice constant (a = 3.184 Å). The film is one small, fully bonded network of about 2.3 g/cm³, which stands in for the glass. Interface 1 has 12 Ga–O bonds to the film. Interface 2 has seven N–Si and four N–Ga bonds to the film, with four Ga atoms in the film beside it. Both faces' bonding was chosen by counting electrons, to fill every bond and to offset the crystal's polarisation. The cell has one threefold Ga atom and three threefold O atoms. The cell is one of 48 networks that were annealed by switching bonds under a model of springs, with six H atoms on chosen sorts of site. The learned potential PET-MAD relaxed the lowest, and r²SCAN chose among eight for a low energy, a clean gap, a small field in the channel and a usual density. The cell was aged until 47 anneals and pushes with PET-MAD proposed nothing that r²SCAN put 0.01 eV lower. r²SCAN then relaxed its atoms and its period. A real interface has many local structures, and this is only one.", "method": "Plane-wave PAW DFT in our DFT code, with waves that fade out about a cutoff of 510 eV and end at 561, the one k-point (¼, ¼, ¼) and 0.01 eV of Gaussian smearing. The meta-GGA r²SCAN and the screened hybrid HSE06 each relaxed all the atoms, at a fixed lattice. The learned potential PET-MAD, which knows no charge, relaxed 12 starts of the bare defect and 13 with the passivant, and proposed their forms. Rough neutral single points, and then the relaxed states' orbitals, suggested which charges could be stable with the Fermi level between about -1.1 and 4.8 eV on HSE06's scale below. No charge past ±4 was tried, nor past ±2 in a cell that differs from the clean one only by an O atom or an added H. r²SCAN relaxed the likeliest forms, and any that were built by rule, with the charge +1, 0 or −1 when bare and +2 or 0 with the passivant. In each charge that the passivated one held, it also relaxed any new form among the lowest two that another learned potential found from those forms and 32 or more distortions. HSE06 relaxed the lowest of them, and further starts. Each charge's lowest state was then solved again with a free spin and a search for lower electronic states. A charge counts only if it stays at the defect, and its periodic images are removed by this study's own solution of Komsa and Pasquarello's model for layered dielectrics. The single points are only of the charges that HSE06 holds. So small a cell can't show a shallow level. A layer's band edges are calculated apart, in the same functional on a k-mesh, and lined up by the potential at its inner atoms. They are the bulk material's, and lack a thin layer's confinement, though a monolayer's are those of the lone sheet. A crystal's have r²SCAN's shift from spin–orbit coupling, which nothing else has, and a glass's lie in the tails of its bands. No energy has vibrations or temperature.", "known_errors": "Against 10 measured activation energies of H₂'s reaction with dangling bonds and of the H's loss, with zero-point terms, HSE06 was 0.35 eV off on average (16% of their size). That missed our marks, but beat predicting no change between like cases. The others' mean misses were: HISS 0.36 eV (17%), r²SCAN 0.39 eV (18%). At the Si and Ge of a channel, its barriers counted from H₂ in the gas were on average 0.33 eV too low (21%), and its energies to free an H atom 0.48 eV too high (18%). Some of the measured barriers count from H₂ dissolved in the oxide, which could move that first error by 0.1 eV (6%) either way. Those are all in Si, SiGe, SiC or SiO₂, and no other material's, passivant's or step's energy was checked. r²SCAN's anharmonic X–H stretches were on average 2.6% from 12 measured ones, some of them on free surfaces. That failed our check, as it did no better between like cases than predicting no change. Against 10 measured levels of dangling bonds at Si and SiC under SiO₂, HSE06 was 0.58 eV off on average (28% of the gap). That failed our check, as it did no better between like cases than predicting no change. On Si its +1/0 levels were on average 0.31 eV too low (28%), and its 0/−1 levels 0.13 eV too high (12%). On SiC those of a C adatom over a second-layer C, which may not be the measured centre, were 2.01 eV too high (62%). On the hollow site, which was tried afterwards, its +1/0 level was 0.43 eV too low (13%), and its 0/−1 level 0.92 eV too high (28%). Against 46 measured levels of main-group defects in bulk crystals, placed in the middle of such stacks' channels, HSE06 gave a value for 43, and was 0.13 eV off on average (7% of the gap). That missed our marks, but beat predicting no change between like cases. Against 24 measured levels of transition metals placed likewise, HSE06 was 0.18 eV off on average (13% of the gap). That passed our check. Against 9 measured levels in insulators, which are less surely assigned, HSE06 gave a value for 7, and was 0.54 eV off on average (8% of the insulator's calculated gap), mostly too low. That missed our marks, but beat predicting no change between like cases. Against 36 measured valence offsets at insulators, HSE06 was 0.73 eV off on average (36% of their size), mostly too low. That missed our marks, but beat predicting no change between like cases. HSE06's isotropic hyperfine couplings were a median of 22% from 9 measured ones. That missed our marks, but beat predicting no change between like cases. This stack's HSE06 barrier for holes from GaN into amorphous SiO₂, at its (0001) face, is 1.16 eV (53%) under the median of 4 laboratories' measurements, which span 1.4 eV. This stack's HSE06 barrier for holes from GaN into amorphous SiO₂, at its (000-1) face, is 1.60 eV (60%) under the median of 2 laboratories' measurements, which span 1.1 eV. This stack's HSE06 barrier for electrons from GaN into amorphous SiO₂, at its (0001) face, is 0.31 eV (11%) over one laboratory's measurement. This stack's HSE06 barrier for electrons from GaN into amorphous SiO₂, at its (000-1) face, is 1.10 eV (52%) over one laboratory's measurement. A 4×4 k-mesh moved r²SCAN's formation energies of seven defects by up to 0.03 eV (about 1%) in a stack on Si that is 12 Å wide, and a Si vacancy's by 0.18 eV (about 5%) in one of 11 Å. The search for forms had one round unless the method says two, and it can miss a lower one, above all in a glass. After one round, a harder search put some charge over 0.1 eV lower in r²SCAN in 18 of 70 random defects, by 0.55 eV on average (19% of those formation energies) and up to 1.3. After two, a third round did so in 8 of 50 others, by 0.47 eV on average (23% of those formation energies) and up to 1.0. A state with fewer than two unpaired electrons had our DFT code's light search for lower electronic states, and its standard one lowered none of 180 such states. In 139 defects, VASP's r²SCAN levels on the same structures differed by 0.02 eV on average (0.8% of the first layer's HSE06 gap). In 73 cases drawn at random, a wider search from another seed found a passivated form over 0.1 eV lower in r²SCAN for 21, by up to 3.44 eV (74% of its binding energy). In 69 cases, VASP's r²SCAN binding energy on the same structures differed by 0.03 eV on average (0.5%).", "notes": ["The passivated site is the clean stack's own, which was built round this H.", "In each charge the search preferred forms in which the passivant stays as a cap on that atom. One with other bonds can be lower.", "The lone interstitial: In HSE06's charge +1 it brings the new bonds N8–Ga53 and N68–H267. In HSE06's charge −1 it brings the new bonds Ga48–H267, Ga55–H267 and Ga58–H267.", "With the passivant: Other charges were tried only in r²SCAN, which gave none that HSE06 took up. This cell can't show a shallow level."], "conventions": "Edges, levels and orbitals count from each functional's own valence edge of GaN, where that layer comes nearest to the bare defect, though a lone interstitial inside that layer counts from the edge at its own place. A built-in field makes that edge vary with depth, which moves any energy that changes the charge. A binding energy is what it takes to remove the passivant, and a reaction energy is negative where passivation gives energy off. An energy at an edge or at mid-gap has the Fermi level there in GaN, and each defect in its lowest held charge. Atoms keep their numbers in the clean stack, added ones follow those, and z runs across the layers. Each near atom is at its periodic image nearest the defect, so a bond may cross the cell's edge. An IAO charge is an atom's charge in our DFT code's intrinsic atomic orbitals.", "band_edges_eV": {"HSE06": {"GaN": {"valence": 0.0, "conduction": 3.21}, "amorphous SiO₂": {"valence": -1.06, "conduction": 6.41}}, "HISS": {"GaN": {"valence": 0.0, "conduction": 4.06}, "amorphous SiO₂": {"valence": -1.29, "conduction": 7.25}}, "TASK": {"GaN": {"valence": 0.0, "conduction": 3.11}, "amorphous SiO₂": {"valence": -0.89, "conduction": 7.6}}, "r²SCAN": {"GaN": {"valence": 0.0, "conduction": 2.36}, "amorphous SiO₂": {"valence": -0.76, "conduction": 5.6}}, "G₀W₀ from HSE06, in the bulk crystal, on HSE06's scale, with no like correction to the defect's levels": {"known_error": "G₀W₀'s edges aren't shown to be better than the hybrids'. It has no vertex terms or vibrations, its gap of Si is 1.41 eV, or 26% over the 1.12 measured at room temperature, and a start from r²SCAN made seven crystals' gaps 6 to 15% narrower.", "GaN": {"valence": -0.8, "conduction": 3.11}}}, "binding_energy_eV": {"against a free H atom": {"with both in charge 0": {"HSE06": 4.97, "HISS": 5.01, "r²SCAN": 4.92}, "at the valence edge": {"HSE06": 4.97, "HISS": 5.01, "r²SCAN": 4.92}, "at mid-gap": {"HSE06": 4.97, "HISS": 5.01, "r²SCAN": 4.92}, "at the conduction edge": {"HSE06": 3.48, "HISS": 3.1, "r²SCAN": 3.75}}, "against interstitial H, as found at one place 4.8 Å into the GaN": {"at the valence edge, where HSE06 gives that the charge +1": {"HSE06": 2.02, "r²SCAN": 2.48}, "at mid-gap, where HSE06 gives that the charge +1": {"HSE06": 3.62, "r²SCAN": 3.67}, "at the conduction edge, where HSE06 gives that the charge −1": {"HSE06": 2.98, "r²SCAN": 3.4}}}, "reaction_energy_at_mid-gap_eV": {"exchanging atoms with H₂ molecules": {"HSE06": -2.71, "HISS": -2.75, "r²SCAN": -2.58}}, "effect on the gap of GaN": {"bare, it has a deep level in the gap; with the passivant, it is neutral across the gap": ["HSE06", "HISS", "r²SCAN"]}, "lowest_held_charges_as_the_Fermi_level_rises_through_that_gap": {"bare": {"HSE06": ["0", "−1"], "HISS": ["0", "−1"], "TASK": ["0", "−1"], "r²SCAN": ["0", "−1"]}, "passivated": {"HSE06": ["0"], "HISS": ["0"], "r²SCAN": ["0"]}}, "charge_transition_levels_eV": {"bare": {"0/−1": {"HSE06": 1.71, "HISS": 2.15, "TASK": 1.2, "r²SCAN": 1.2}}, "passivated": "No deep level was found."}, "agreement_of_the_functionals": {"spread_of_the_binding_energy_at_mid-gap": "0.09 eV, or 2% of HSE06's binding energy", "all_give_the_reaction_with_the_elements_one_sign": true, "all_give_one_effect_on_the_gap": true}, "bare_at_mid-gap_in_HSE06": [{"charge": "0", "net_spin_moment_mu_B": 1, "atoms": [{"atom": "N7", "bonds_angstrom": {"Ga19": 1.907, "Ga25": 1.912, "Ga20": 1.913}, "bond_angles_degrees": [116.5, 116.9, 117.4], "iao_charge": -0.57, "iao_charge_in_the_clean_stack": -0.83}], "largest_move_of_a_host_atom_angstrom": {"within 5 Å": 0.21, "beyond": 0.02}, "hirshfeld_spins": {"N7": 0.76}, "hyperfine_couplings_MHz": [{"atom": "N7", "isotope": "N-14", "isotropic": 36.8, "principal_values": [-3.2, -3.2, 116.6]}, {"atom": "Ga25", "isotope": "Ga-69", "isotropic": -103.5, "principal_values": [-104.9, -104.6, -101.1]}, {"atom": "Ga20", "isotope": "Ga-69", "isotropic": -100.0, "principal_values": [-101.8, -100.7, -97.4]}, {"atom": "N40", "isotope": "N-14", "isotropic": 5.7, "principal_values": [3.3, 3.3, 10.5]}], "localised_orbitals": [{"eV": 2.29, "spin": "down", "filling": 0.0, "share_on_the_near_atoms": 0.92, "largest_shares": {"N7": 0.69}}], "included_correction_for_periodic_images_eV": 0.0}], "passivated_in_HSE06": [{"charge": "0", "net_spin_moment_mu_B": 0, "atoms": [{"atom": "N7", "bonds_angstrom": {"H173": 1.025, "Ga25": 1.926, "Ga19": 1.927, "Ga20": 1.927}, "bond_angles_degrees": [102.3, 108.1, 109.1, 111.7, 112.2, 112.8], "iao_charge": -0.83, "iao_charge_in_the_clean_stack": -0.83}, {"atom": "H173", "bonds_angstrom": {"N7": 1.025}, "iao_charge": 0.33, "iao_charge_in_the_clean_stack": 0.33}], "distances_across_the_defect_angstrom": {"N7–H173": 1.03}, "largest_move_of_a_host_atom_angstrom": {"within 5 Å": 0.0, "beyond": 0.01}, "included_correction_for_periodic_images_eV": 0.0, "near_atoms_angstrom": {"N7": [0.01, 0.02, 0.51], "H173": [-0.01, -0.02, -0.51], "Ga19": [-0.43, -1.79, 1.0], "Ga25": [1.79, 0.53, 1.05], "Ga20": [-1.3, 1.28, 1.13], "O159": [0.12, -1.81, -1.74], "O171": [-1.63, 0.69, -1.99], "O168": [2.13, 0.67, -1.94], "Ga169": [-1.06, 2.44, -1.6], "N12": [-2.15, -2.26, 0.22], "N8": [-0.94, 2.97, 0.36], "H176": [-3.0, 0.83, -0.44], "N10": [2.2, 2.28, 0.31], "N4": [-3.07, 0.81, 0.58], "Ga157": [-1.62, -2.33, -1.77], "N34": [-0.43, -1.79, 2.96], "N40": [1.77, 0.53, 3.0], "N35": [-1.32, 1.28, 3.05], "Ga52": [0.01, -0.01, 3.62]}}], "hydrogen's_vibrations_in_r²SCAN": {"charge": "0", "stretches_with_only_that_bond's_atoms_moving_per_cm": [{"bond": "N7–H173", "length_angstrom": 1.027, "with_H": {"harmonic": 3329, "anharmonic_fundamental": 3164}, "with_D": {"harmonic": 2433, "anharmonic_fundamental": 2344}}], "harmonic_modes_of_its_H_with_all_other_atoms_held_per_cm": [983, 1051, 3226], "their_zero_point_energy_eV": {"H": 0.326, "D": 0.231}}, "charges_tried_and_not_held_with_the_passivant": {"r²SCAN": {"+2": "a hole lay in the stack's own filled states, wholly or in part"}}, "binding_energy_in_a_second_code_eV": {"about": "r²SCAN single points on the same structures, against a free H atom, with both cells in charge 0 and no correction for their images.", "VASP 6.6.1": 4.92, "our DFT code": 4.92}, "run_times": ["r²SCAN relaxation in our DFT code, 37 runs (265 to 267 atoms): 59 to 561 s each on 16 vCPUs (AMD EPYC, Intel Xeon).", "search of the defect's forms with the learned potential PET-MAD, 4 runs (265 to 267 atoms): 141 to 942 s each on 16 vCPUs (AMD EPYC, Intel Xeon).", "r²SCAN single point with a search for lower states in our DFT code, 9 runs (265 to 267 atoms): 182 to 571 s each on 16 vCPUs (AMD EPYC).", "r²SCAN rough single points on the proposed forms in our DFT code, 10 runs (265 to 267 atoms): 84 to 200 s each on 16 vCPUs (AMD EPYC).", "HSE06 relaxation in our DFT code (266 atoms): 371 s on 16 vCPUs (AMD EPYC).", "HSE06 single point with a search for lower states in our DFT code, 7 runs (265 to 267 atoms): 37 to 78 s each on one H200.", "HSE06 relaxation in our DFT code, 7 runs (265 to 267 atoms): 19 to 29 s each on one H200.", "HISS single point with a search for lower states in our DFT code, 4 runs (265 to 266 atoms): 53 to 93 s each on one H200.", "TASK single point with a search for lower states in our DFT code, 3 runs (265 to 266 atoms): 142 to 298 s each on 16 vCPUs (AMD EPYC).", "relaxations with a learned potential, and not DFT, 7 runs (266 to 267 atoms): 4 to 15 s each on one shared H100.", "HSE06 relaxation in our DFT code, 2 runs (266 to 267 atoms): 15 to 17 s each on one H100.", "r²SCAN displacements of hydrogen in our DFT code (266 atoms): 565 s on 16 vCPUs (AMD EPYC).", "HSE06 single point with a search for lower states in our DFT code (267 atoms): 49 s on one H100."]}